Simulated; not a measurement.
{"formula": "SrCa7Co6Fe2O24", "space_group": "Amm2", "property": "band gap", "method": {"name": "HSE06, without phonons or spin–orbit coupling", "program": "dft", "known_error": "In our tests HSE06 and r²SCAN disagreed on which magnets are half-metals, as on Co₂MnSi and Co₂FeSi, and we have no test of one spin's gap against measurement."}, "notes": ["HSE06 exaggerates a metal's splitting of the spins, and can make a half-metal of one that really has no such gap, or no moments.", "The calculation keeps the crystal's symmetry, so it could miss a gap that needs orbitals or charges to order, or atoms to pair.", "The remaining notes are on the crystal's structure and ground state.", "r²SCAN+U can choose the wrong magnetic order, or give one to a crystal that really has none."], "caution": "The crystal's structure or ground state is in some doubt; see the notes after the results.", "structure": {"cell": {"a": 7.472, "b": 10.606, "c": 10.806}, "sites": [["Sr", "2a", 0, 0, -0.0032], ["Ca", "2a", 0, 0, 0.4987], ["Ca", "2b", 0.5, 0, -0.0016], ["Ca", "2b", 0.5, 0, 0.4962], ["Ca", "4d", 0, 0.2476, 0.2416], ["Ca", "4e", 0.5, 0.2445, 0.2534], ["Co", "4c", 0.2518, 0, 0.7469], ["Co", "8f", 0.2512, 0.2487, 0.4979], ["Fe", "4c", 0.2507, 0, 0.2493], ["O", "2a", 0, 0, 0.2847], ["O", "2a", 0, 0, 0.7682], ["O", "2b", 0.5, 0, 0.2117], ["O", "2b", 0.5, 0, 0.7172], ["O", "4d", 0, 0.2467, 0.4554], ["O", "4e", 0.5, 0.2505, 0.5399], ["O", "8f", 0.2941, 0.1217, 0.3718], ["O", "8f", 0.2115, 0.1293, 0.6133], ["O", "8f", 0.2882, 0.1294, 0.8823], ["O", "8f", 0.2145, 0.1259, 0.1305]], "relaxed_in": "r²SCAN+U (U = 2.3 eV on Co and 2.5 eV on Fe)", "starting_structure": "a calculated one from the Materials Project"}, "values": {"band_gap_eV": 0.0, "gap_of_one_spin_eV": 1.83, "sizes_of_the_largest_moments_within_atomic_spheres_μB": {"Fe": 3.26, "Co": 2.97, "O": 0.16}}, "ground_state": {"method": "r²SCAN+U", "program": "dft", "energy_above_hull_meV_per_atom": 94, "band_gap_eV": 0.0, "magnetic_order": "ferrimagnetic", "kind_of_order_is_decided_in_this_method": false}, "notes_on_the_results": {"notes": ["It is a half-metal in HSE06: the minority spin has a gap of 1.83 eV, with the Fermi level about 0.6 eV above the gap's lower edge.", "In r²SCAN+U it is a half-metal too.", "The remaining notes are on the crystal's structure and ground state.", "The crystal's relaxation moved far from the starting structure.", "In its magnetic order, a distortion shifts atoms by up to 0.02 Å, which is averaged out in the structure that is given.", "The crystal comes out as a metal with its U, which suits insulators: a U favours moments, and an order of charges or orbitals that would open a gap can be missed."]}, "run_times": {"this_property": ["HSE06 single point with band energies, with its SCF unconverged, 2 runs (40 atoms, 36 k-points, bands at 6 k-points, spin-polarised): 2.4 to 15 min each on 32 vCPUs.", "PBEsol+U single point, 6 runs (40 atoms, 8 k-points, spin-polarised): 29 s to 2.4 min each on 4 vCPUs (Intel Xeon), summing to 6.0 min.", "PBEsol+U search for the lowest filling of the orbitals (40 atoms, 8 k-points, spin-polarised, light settings): 10 min on 4 vCPUs (Intel Xeon).", "HSE06 single point with band energies (40 atoms, 36 k-points, bands at 6 k-points, spin-polarised): 5.0 min on 32 vCPUs (Intel Xeon).", "Together these used 13 vCPU-hours."]}}